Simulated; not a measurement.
{"formula": "GdN", "space_group": "Fm-3m", "property": "relaxed structure and ground state", "method": {"name": "vdW-DF2", "program": "VASP 6.6.1", "in_general": "The crystal is relaxed with density functional theory in VASP, a plane-wave PAW code, using vdW-DF2, a nonlocal van der Waals functional, with spin. DFT starts from a learned potential's guess (PET-MAD or PET-OMat) where that lies near the starting structure, and from the starting structure too where the guess goes far. A few collinear magnetic orders are tried wherever a moment survives, and the relaxation keeps the starting symmetry unless such an order lowers it. All this is at 0 K, for perfectly ordered crystals, without zero-point energy, spin–orbit coupling or a Hubbard U. VASP gives the energies, forces and stresses, and our own optimiser moves the atoms and the cell, with the stress corrected for the finite cutoff."}, "values": {"volume_Å3_per_atom": 16.48, "density_g_per_cm3": 8.63, "formation_energy_eV_per_atom": -1.675, "band_gap_eV": 0.32, "least_direct_gap_eV": 0.32, "magnetic_order": "antiferromagnetic", "net_spin_moment_μB_per_formula_unit": 0.0, "largest_atomic_spin_moment_μB": 6.84}, "structure": {"cell": {"a": 5.089}, "sites": [["Gd", "4a", 0, 0, 0], ["N", "4b", 0.5, 0.5, 0.5]], "relaxed_in": "vdW-DF2", "starting_structure": "a measured one from the Crystallography Open Database", "before_relaxation": {"space_group": "Fm-3m", "cell": {"a": 4.999}, "sites": [["Gd", "4a", 0, 0, 0], ["N", "4b", 0.5, 0.5, 0.5]]}}, "measured": ["Measured at an unlisted temperature: a = 4.999 Å (Wyckoff, Crystal Structures, volume 1, 1963; COD 9008638). The relaxed volume is 5.5% larger."], "notes_on_the_results": {"notes": ["Relaxed GdN: space group Fm-3m, 2 atoms in the primitive cell, 16.48 Å³ per atom, 8.63 g/cm³", "Neighbours: Gd has 6 N at 2.54 Å and 12 Gd at 3.60 Å [GdN₆ octahedron]. N has 6 Gd at 2.54 Å.", "Formation energy: −1.675 eV per atom, from hcp Gd (space group P6_3/mmc, antiferromagnetic in vdW-DF2, unlike the real metal) and N₂ molecules.", "Magnetism: undecided, since the lowest states are too close to rank with confidence. One has a net moment of 7.0 μB per formula unit, and the results here are for another, which is antiferromagnetic, with no net moment. Spins are opposed in 2/3 of the Gd–Gd pairs at 3.60 Å and in none at 5.09 Å. The spins form alternating (100) layers, 2.5 Å apart. The pairs that N bridges at over 140° are Gd–N–Gd at 5.09 Å (180°), all parallel. The moments within atomic spheres, whose radii are about 0.4 of each atom's shortest bond and so grow with it, are Gd ±6.84 μB.", "This is the lowest state found from five collinear starts. On the structure relaxed from parallel spins, rougher runs with fewer k-points give the states these energies in meV per Gd, by the share of Gd–Gd pairs that are opposed: this order (2/3 at 3.60 Å and none at 5.09 Å), −1.3; 2/3 at 3.60 Å and 1/3 at 5.09 Å, −0.6; parallel, 0; 1/4 at 3.60 Å and half at 5.09 Å, 0.0; half at 3.60 Å and all at 5.09 Å, +0.6. With each relaxed and with the full k-points, this state lies 1.4 meV per Gd below parallel spins. The gap depends on the order: in vdW-DF2 and on the same k-points, the other state, with a net moment of 7.0 μB per formula unit, has no gap. In the list, the state at 0 is a metal.", "Band gap (vdW-DF2): 0.32 eV, direct. That is in the zone of the magnetic cell, which is twice as large as the crystal's primitive cell and folds its bands."]}, "run_times": {"this_calculation": ["VASP, vdW-DF2 single point, 7 runs (spin-polarised, light settings): from 18 s (2 atoms, 5×5×5 k-mesh) to 2.5 min (8 atoms, 432 k-points) on 16 vCPUs, summing to 8.0 min.", "The learned potential PET-OMat, finite-difference Hessian to precondition DFT's relaxation, 4 runs: from 8 s to 9 s (both of those: 2 atoms) on 4 vCPUs (Intel Xeon), summing to 33 s.", "VASP, vdW-DF2 relaxation, 4 runs (spin-polarised, 3 steps): from 1.9 min (2 atoms, 3,456 k-points) to 5.1 min (4 atoms, 1,728 k-points) on 16 vCPUs (AMD EPYC), summing to 11 min.", "VASP, vdW-DF2 single point with band energies (4 atoms, 1,728 k-points, bands at 202 k-points, spin-polarised): 2.4 min on 16 vCPUs (AMD EPYC).", "Together these used 5.8 vCPU-hours."]}}